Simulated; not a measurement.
{"formula": "GdB2C2", "space_group": "P4/mbm", "property": "magnetic ground state among collinear orders", "method": {"name": "r²SCAN", "program": "dft", "known_error": "On compounds whose moments are Gd's in our tests, it told rightly whether a magnet has a net moment or is an antiferromagnet in 74 of 88, and gave a net moment to 14 of the 68 antiferromagnets."}, "notes": ["The moments are spins alone, and a site's is that within a sphere whose radius is about 0.4 of its atom's shortest bond.", "r²SCAN can choose the wrong magnetic order in a metal."], "caution": "Some of these results are doubtful; see the notes after them.", "values": {"magnetic_order": "antiferromagnetic", "kind_of_order_is_decided_in_this_method": true, "net_moment_μB_per_formula_unit": 0.0, "site_moments_μB": {"Gd": [6.97, -6.97]}, "list_of_orders": [{"order": "the ground state's order (spins opposed in all of the Gd–Gd pairs at 3.66 Å, all at 3.78 Å and none at 5.35 Å)", "energy_meV_per_magnetic_atom": -8.3}, {"order": "spins opposed in none of the Gd–Gd pairs at 3.66 Å, half at 3.78 Å and half at 5.35 Å", "energy_meV_per_magnetic_atom": -6.1}, {"order": "spins opposed in none of the Gd–Gd pairs at 3.66 Å, all at 3.78 Å and none at 5.35 Å", "energy_meV_per_magnetic_atom": -5.5}, {"order": "spins opposed in none of the Gd–Gd pairs at 3.66 Å, half at 3.78 Å and all at 5.35 Å", "energy_meV_per_magnetic_atom": -1.1}, {"order": "parallel spins", "energy_meV_per_magnetic_atom": 0}]}, "structure": {"cell": {"a": 5.348, "c": 3.659}, "sites": [["Gd", "2a", 0, 0, 0], ["B", "4h", 0.1369, 0.6369, 0.5], ["C", "4h", 0.3382, 0.8382, 0.5]], "relaxed_in": "r²SCAN", "starting_structure": "a calculated one from the Materials Project"}, "measured": ["The measured magnetic order is antiferromagnetic, on a single crystal, at low temperature (Canfield et al., Physica B, 1995).", "A real order can be non-collinear, or repeat over a longer distance than any of the few arrangements that are calculated."], "ground_state": {"method": "r²SCAN", "program": "dft", "energy_above_hull_meV_per_atom": 0}, "notes_on_the_results": {"notes": ["By their coarse meshes of k-points, the list's energies can be several meV off.", "Spins are opposed in all of the Gd–Gd pairs at 3.66 Å and in all at 3.78 Å.", "This is the lowest state found from eight collinear starts. The list's distances and energies, per Gd, are from rougher runs with fewer k-points, on the structure relaxed from parallel spins. With the full k-points, and relaxed only where that promised a gain, this state lies 6.0 meV per Gd below parallel spins. The list leaves out further states, from +5.1 up."]}}